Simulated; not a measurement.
{"formula": "C11H13N3O9Zn", "space_group": "P-1", "property": "effective masses", "method": {"name": "r²SCAN+rVV10 without spin–orbit coupling or phonons, as the bare bands' conductivity masses, averaged over each edge's carriers at 300 K", "program": "The DFT code and BoltzTraP2 26.3.1"}, "notes": ["A carrier's mass is the harmonic mean over directions.", "The distance to the next band is the least at one k-point, among the states within 0.1 eV of the edge.", "A density-of-states mass gives the effective density of states at 300 K, and can lie under the conductivity mass where a band isn't parabolic.", "Values are capped at 50 mₑ. A heavier mass is only rough, and the interpolation's noise can make it far too light.", "Coordinates of k are in the reciprocal axes of the conventional cell.", "The remaining notes are on the crystal's structure and ground state.", "The gap in r²SCAN+rVV10 is typically 20 to 30% too narrow, by our tests."], "caution": "Some of these results are doubtful; see the notes after them.", "values": {"electron_mass_mₑ": 8.0, "electron_masses_by_direction_mₑ": {"at 7° from a": 3.5, "at 8° from the normal to the ab plane": 13, "normal to the ac plane": "over 50"}, "electron_density_of_states_mass_mₑ": 6.3, "effective_density_of_conduction_states_at_300_K_per_cm3": 4e+20, "conduction_bottom_at": "zone-boundary point k = (0, 0, 0.5)", "distance_to_the_next_conduction_band_eV": 0.11, "hole_mass_mₑ": "over 50", "hole_masses_by_direction_mₑ": {"at 13° from the normal to the ac plane": 39, "at 30° from a": "over 50", "at 12° from c": "over 50"}, "hole_density_of_states_mass_mₑ": 17, "effective_density_of_valence_states_at_300_K_per_cm3": 1.8e+21, "valence_top_at": "zone-boundary point k = (0.5, 0, 0.5)", "distance_to_the_next_valence_band_eV": 0.0}, "structure": {"cell": {"a": 7.397, "b": 9.653, "c": 10.677, "alpha": 83, "beta": 74.62, "gamma": 71.84}, "sites": [["N", "2i", 0.0704, 0.416, 0.3218], ["N", "2i", 0.1715, 0.351, 0.4123], ["N", "2i", 0.3787, 0.422, 0.2541], ["H", "2i", 0.1205, 0.836, 0.4829], ["H", "2i", 0.1114, 0.9886, 0.1989], ["H", "2i", 0.1031, 0.2987, 0.4923], ["H", "2i", 0.1023, 0.0357, 0.5848], ["H", "2i", 0.1141, 0.2629, 0.8521], ["H", "2i", 0.1645, 0.7778, 0.3447], ["H", "2i", 0.1668, 0.5154, 0.1391], ["H", "2i", 0.1756, 0.5251, 0.6832], ["H", "2i", 0.1915, 0.8844, 0.6553], ["H", "2i", 0.3314, 0.3693, 0.6784], ["H", "2i", 0.3621, 0.9794, 0.446], ["H", "2i", 0.4665, 0.3084, 0.4249], ["H", "2i", 0.4716, 0.1634, 0.1548], ["Zn", "2i", 0.3909, 0.5152, 0.8461], ["C", "2i", 0.0843, 0.7505, 0.8963], ["C", "2i", 0.0925, 0.1378, 0.0332], ["C", "2i", 0.1715, 0.0067, 0.0963], ["C", "2i", 0.1741, 0.161, 0.9018], ["C", "2i", 0.1998, 0.4583, 0.2276], ["C", "2i", 0.3267, 0.8972, 0.0284], ["C", "2i", 0.3322, 0.0539, 0.834], ["C", "2i", 0.3559, 0.3545, 0.3711], ["C", "2i", 0.408, 0.7572, 0.0987], ["C", "2i", 0.407, 0.921, 0.8972], ["C", "2i", 0.4199, 0.086, 0.6959], ["O", "2i", 0.0611, 0.8006, 0.4257], ["O", "2i", 0.1485, 0.6323, 0.9602], ["O", "2i", 0.1677, 0.7737, 0.7814], ["O", "2i", 0.201, 0.9387, 0.5702], ["O", "2i", 0.3086, 0.4718, 0.6948], ["O", "2i", 0.3573, 0.7472, 0.2199], ["O", "2i", 0.3513, 0.1984, 0.6355], ["O", "2i", 0.4215, 0.016, 0.3574], ["O", "2i", 0.4684, 0.348, 0.9687]], "relaxed_in": "r²SCAN+rVV10", "starting_structure": "a measured one from the Crystallography Open Database"}, "ground_state": {"method": "r²SCAN+rVV10", "program": "dft", "energy_above_hull_meV_per_atom": 154, "magnetic_order": "none"}, "notes_on_the_results": {"notes": ["Electrons, whose edge lies at the zone-boundary point k = (0, 0, 0.5): 3.50 mₑ at 7° from a, 12.9 at 8° from the normal to the ab plane and 100 normal to the ac plane, with a harmonic mean of 8.04. Their density-of-states mass, with all bands and valleys, is 6.35 mₑ. At the edge's own wavevector, the next band lies 0.29 eV higher. Among the states within 0.1 eV of the edge, that vertical distance falls to about 0.11 eV.", "Holes, whose edge lies at the zone-boundary point k = (0.5, 0, 0.5): 39.0 mₑ at 13° from the normal to the ac plane, 140 at 30° from a and 260 at 12° from c, with a harmonic mean of 82. Their density-of-states mass, with all bands and valleys, is 17.1 mₑ. At the edge's own wavevector, the next band lies 0.06 eV lower. Among the states within 0.1 eV of the edge, that vertical distance falls to zero.", "HSE06 puts the valence top near k = (0.33, 0.25, 0.5), so the holes' masses may differ from these.", "The remaining notes are on the crystal's structure and ground state.", "Its volume ends 6% smaller than in the measured structure from which it began. The calculation leaves out thermal and zero-point expansion."], "on_the_method": {"known_error": "We have no test on bands as narrow as its electrons' and holes', whose masses depend strongly on the functional, and whose real carriers often hop as small polarons."}}, "run_times": {"this_property": ["r²SCAN+rVV10 single point with band energies, 4 runs (74 atoms, 18 k-points): from 28 s (bands at 46 k-points) to 1.8 min (bands at 320 k-points) on 16 vCPUs (AMD EPYC), summing to 4.5 min.", "BoltzTraP2, band interpolation and Boltzmann transport (74 atoms, 11 bands, 290 irreducible k-points): 3 s on 4 vCPUs (AMD EPYC).", "Together these used 73 vCPU-minutes."]}}